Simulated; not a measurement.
{"material": "In₀.₁₈₇₅Al₀.₇₅Ga₀.₀₆₂₅N/Al₀.₅₆₂₅Ga₀.₄₃₇₅N on GaN(10−10)", "family": "junctions of wurtzite nitrides and oxides", "design": {"substrate": "GaN", "face": "10-10", "first": "In0.1875Al0.75Ga0.0625N", "second": "Al0.5625Ga0.4375N"}, "junction": "In₀.₁₈₇₅Al₀.₇₅Ga₀.₀₆₂₅N/Al₀.₅₆₂₅Ga₀.₄₃₇₅N on GaN(10−10)", "substrate": "GaN", "face": "10-10", "method": "VASP. Each layer is strained to the substrate's lattice and relaxed in r²SCAN+rVV10. Its band edges are HSE06's, plus the shift that spin–orbit coupling gives the valence edge in r²SCAN. A superlattice of the two, relaxed in r²SCAN, lines them up. An alloy's conduction edge is the centre of its lowest unfolded valley.", "check_against_measurements": {"summary": "Against ten measured wurtzite junctions, all with GaN or ZnO as one side, changes in the barrier for holes were worse than predicting none. That comes from ScAlN on GaN, which missed a second-hand value (Jin et al., 2020, as quoted by Lonergan et al., 2026) by 0.79 eV. Our DFT code gives the same barrier within 0.01, and the cause is unchecked. Scandium was left out of these rules after that was seen. The other nine missed by 0.07 on average, where their measured barriers average only 0.11 and none is over 0.25, so they miss the bar too. Of four barriers for electrons, two came out at about half the measured value, and one at over twice it. Larger barriers are unchecked, and the gaps weren't scored.", "properties": {"barrier for electrons": {"bar": "missed, with only four measured junctions against the six needed, which were 0.18 eV off on barriers that average 0.33", "least_change_taken_as_resolved": "0.35 eV"}, "barrier for holes": {"bar": "missed, with an error in a change of 0.25 eV, or 0.09 without one junction with scandium, where predicting no change has 0.17 and the bar is half of that", "least_change_taken_as_resolved": "0.35 eV"}}, "failed": {"barrier for holes, counting one junction with scandium, which was then left out of the family": "an error in a change of 0.25 eV, against a bar of 0.09 and 0.17 for predicting no change"}}, "limits": "The atoms are at rest and the interfaces abrupt. Each layer is taken as coherent and uniform, whether or not it could be grown so. This method's gaps are mostly too small, by up to about 0.3 eV in cubic III–V compounds, 0.5 in cubic II–VI ones and 0.9 in ZnO, so it can close a narrow gap that is really open. An alloy's small cell can split its top valence bands without any strain, which lifts its valence edge. The small cell also mixes the valleys, so the conduction edge can lie 0.3 eV above the cell's lowest level, and is then uncertain by about 0.1. ", "definition": "A barrier is the step in energy that a carrier meets in passing from the first layer into the second, as the mean of the superlattice's two interfaces. For electrons it is the second layer's conduction edge less the first's, and for holes the first layer's valence edge less the second's.", "barriers_eV": {"HSE06": {"electrons": 0.302, "holes": -0.063}, "HSE06 with spin–orbit coupling": {"electrons": 0.302, "holes": -0.062}}, "alignment_as_calculated": "of type II, with electrons in the first layer and holes in the second, whose edges lie 3.82 eV apart, though its smaller barrier is near enough to zero for the method's error to change the type", "first_layer": {"material": "In0.1875Al0.75Ga0.0625N", "cell": "one special quasirandom structure of 32 atoms", "unstrained_a_by_Vegards_law_A": 3.189, "mean_strain_in_plane_percent": 0.46, "strain_along_growth_axis_percent": -0.26, "mean_tensile_stress_in_plane_GPa": 1.4, "mean_bond_lengths_A": {"Al–N": 1.911, "Ga–N": 1.965, "In–N": 2.102}, "band_gap_eV": {"HSE06": 3.878, "HSE06 with spin–orbit coupling": 3.878}, "HSE06_valleys_above_conduction_edge_eV": {"Γ": [0.0], "U": [1.72, 1.71, 1.71], "K": [2.13], "M": [2.61, 2.56, 2.57]}, "r2SCAN_splitting_of_top_two_valence_bands_by_strain_and_the_cells_low_symmetry_eV": 0.08, "structure_before_relaxing": {"cell_A": [[10.362, 0.0, 0.0], [0.0, 6.364, 0.0], [0.0, -3.182, 5.509]], "symbols": ["In", "N", "Al", "N", "Al", "N", "In", "N", "Al", "N", "Al", "N", "Al", "N", "Al", "N", "Al", "N", "Al", "N", "Al", "N", "Al", "N", "Ga", "N", "Al", "N", "In", "N", "Al", "N"], "positions_A": [[1.295, 0.0, 1.836], [3.238, 0.0, 1.836], [3.886, 1.591, 0.918], [0.648, 1.591, 0.918], [1.295, -1.591, 4.59], [3.238, -1.591, 4.59], [3.886, 0.0, 3.672], [0.648, 0.0, 3.672], [1.295, 3.182, 1.836], [3.238, 3.182, 1.836], [3.886, 4.773, 0.918], [0.648, 4.773, 0.918], [1.295, 1.591, 4.59], [3.238, 1.591, 4.59], [3.886, 3.182, 3.672], [0.648, 3.182, 3.672], [6.476, 0.0, 1.836], [8.419, 0.0, 1.836], [9.067, 1.591, 0.918], [5.829, 1.591, 0.918], [6.476, -1.591, 4.59], [8.419, -1.591, 4.59], [9.067, 0.0, 3.672], [5.829, 0.0, 3.672], [6.476, 3.182, 1.836], [8.419, 3.182, 1.836], [9.067, 4.773, 0.918], [5.829, 4.773, 0.918], [6.476, 1.591, 4.59], [8.419, 1.591, 4.59], [9.067, 3.182, 3.672], [5.829, 3.182, 3.672]]}, "structure_after_relaxing": {"cell_A": [[10.362, 0.0, 0.0], [0.0, 6.364, 0.0], [0.0, -3.182, 5.509]], "symbols": ["In", "N", "Al", "N", "Al", "N", "In", "N", "Al", "N", "Al", "N", "Al", "N", "Al", "N", "Al", "N", "Al", "N", "Al", "N", "Al", "N", "Ga", "N", "Al", "N", "In", "N", "Al", "N"], "positions_A": [[1.27, 0.015, 1.818], [3.374, 0.013, 1.699], [3.904, 1.595, 0.903], [0.546, 1.728, 0.851], [1.235, -1.597, 4.615], [3.131, -1.708, 4.689], [3.913, -0.016, 3.709], [0.608, -0.016, 3.812], [1.274, 3.173, 1.819], [3.223, 3.17, 1.828], [3.861, 4.768, 0.924], [0.601, 4.638, 0.869], [1.226, 1.589, 4.609], [3.154, 1.708, 4.673], [3.784, 3.199, 3.686], [0.673, 3.189, 3.657], [6.511, -0.011, 1.812], [8.464, -0.013, 1.815], [9.024, 1.604, 0.905], [5.855, 1.565, 0.882], [6.515, -1.609, 4.578], [8.436, -1.626, 4.582], [9.065, -0.027, 3.679], [6.032, -0.115, 3.601], [6.453, 3.196, 1.849], [8.443, 3.182, 1.848], [9.088, 4.745, 0.922], [5.76, 4.805, 1.033], [6.533, 1.649, 4.592], [8.65, 1.601, 4.582], [9.123, 3.19, 3.657], [5.697, 3.329, 3.642]]}}, "second_layer": {"material": "Al0.5625Ga0.4375N", "cell": "one special quasirandom structure of 32 atoms", "unstrained_a_by_Vegards_law_A": 3.137, "mean_strain_in_plane_percent": 1.89, "strain_along_growth_axis_percent": -1.1, "mean_tensile_stress_in_plane_GPa": 7.5, "mean_bond_lengths_A": {"Al–N": 1.909, "Ga–N": 1.96}, "band_gap_eV": {"HSE06": 4.117, "HSE06 with spin–orbit coupling": 4.117}, "HSE06_valleys_above_conduction_edge_eV": {"Γ": [0.0], "U": [1.51, 1.43, 1.51], "K": [1.95], "M": [2.57, 2.23, 2.56]}, "r2SCAN_splitting_of_top_two_valence_bands_by_strain_and_the_cells_low_symmetry_eV": 0.139, "structure_before_relaxing": {"cell_A": [[10.362, 0.0, 0.0], [0.0, 6.364, 0.0], [0.0, -3.182, 5.373]], "symbols": ["Al", "N", "Al", "N", "Ga", "N", "Al", "N", "Al", "N", "Ga", "N", "Ga", "N", "Al", "N", "Ga", "N", "Al", "N", "Al", "N", "Ga", "N", "Al", "N", "Ga", "N", "Al", "N", "Ga", "N"], "positions_A": [[1.295, 0.0, 1.791], [3.238, 0.0, 1.791], [3.886, 1.591, 0.895], [0.648, 1.591, 0.895], [1.295, -1.591, 4.477], [3.238, -1.591, 4.477], [3.886, 0.0, 3.582], [0.648, 0.0, 3.582], [1.295, 3.182, 1.791], [3.238, 3.182, 1.791], [3.886, 4.773, 0.895], [0.648, 4.773, 0.895], [1.295, 1.591, 4.477], [3.238, 1.591, 4.477], [3.886, 3.182, 3.582], [0.648, 3.182, 3.582], [6.476, 0.0, 1.791], [8.419, 0.0, 1.791], [9.067, 1.591, 0.895], [5.829, 1.591, 0.895], [6.476, -1.591, 4.477], [8.419, -1.591, 4.477], [9.067, 0.0, 3.582], [5.829, 0.0, 3.582], [6.476, 3.182, 1.791], [8.419, 3.182, 1.791], [9.067, 4.773, 0.895], [5.829, 4.773, 0.895], [6.476, 1.591, 4.477], [8.419, 1.591, 4.477], [9.067, 3.182, 3.582], [5.829, 3.182, 3.582]]}, "structure_after_relaxing": {"cell_A": [[10.362, 0.0, 0.0], [0.0, 6.364, 0.0], [0.0, -3.182, 5.374]], "symbols": ["Al", "N", "Al", "N", "Ga", "N", "Al", "N", "Al", "N", "Ga", "N", "Ga", "N", "Al", "N", "Ga", "N", "Al", "N", "Al", "N", "Ga", "N", "Al", "N", "Ga", "N", "Al", "N", "Ga", "N"], "positions_A": [[1.299, 0.01, 1.784], [3.228, 0.039, 1.798], [3.882, 1.594, 0.902], [0.634, 1.594, 0.942], [1.32, -1.591, 4.478], [3.307, -1.593, 4.463], [3.893, -0.001, 3.58], [0.669, -0.001, 3.56], [1.301, 3.174, 1.786], [3.223, 3.143, 1.801], [3.886, 4.77, 0.909], [0.698, 4.771, 0.947], [1.322, 1.594, 4.471], [3.296, 1.593, 4.425], [3.902, 3.183, 3.578], [0.66, 3.185, 3.558], [6.47, 0.009, 1.786], [8.439, 0.036, 1.756], [9.063, 1.597, 0.895], [5.797, 1.628, 0.892], [6.444, -1.59, 4.479], [8.373, -1.591, 4.507], [9.058, -0.002, 3.593], [5.812, -0.001, 3.628], [6.462, 3.173, 1.79], [8.38, 3.142, 1.757], [9.067, 4.765, 0.901], [5.861, 4.738, 0.896], [6.445, 1.59, 4.47], [8.36, 1.589, 4.467], [9.047, 3.182, 3.587], [5.832, 3.183, 3.591]]}}, "superlattice_before_relaxing": {"cell_A": [[10.362, 0.0, 0.0], [0.0, 6.364, 0.0], [0.0, 0.0, 21.765]], "symbols": ["In", "N", "Al", "N", "Al", "N", "In", "N", "Al", "N", "Al", "N", "Al", "N", "Al", "N", "Al", "N", "Al", "N", "Al", "N", "Al", "N", "Ga", "N", "Al", "N", "In", "N", "Al", "N", "In", "N", "Al", "N", "Al", "N", "In", "N", "Al", "N", "Al", "N", "Al", "N", "Al", "N", "Al", "N", "Al", "N", "Al", "N", "Al", "N", "Ga", "N", "Al", "N", "In", "N", "Al", "N", "Al", "N", "Al", "N", "Ga", "N", "Al", "N", "Al", "N", "Ga", "N", "Ga", "N", "Al", "N", "Ga", "N", "Al", "N", "Al", "N", "Ga", "N", "Al", "N", "Ga", "N", "Al", "N", "Ga", "N", "Al", "N", "Al", "N", "Ga", "N", "Al", "N", "Al", "N", "Ga", "N", "Ga", "N", "Al", "N", "Ga", "N", "Al", "N", "Al", "N", "Ga", "N", "Al", "N", "Ga", "N", "Al", "N", "Ga", "N"], "positions_A": [[1.27, 0.015, 1.818], [3.374, 0.013, 1.699], [3.904, 1.595, 0.903], [0.546, 1.728, 0.851], [1.235, 4.767, 4.615], [3.131, 4.656, 4.689], [3.913, 6.348, 3.709], [0.608, 6.348, 3.812], [1.274, 3.173, 1.819], [3.223, 3.17, 1.828], [3.861, 4.768, 0.924], [0.601, 4.638, 0.869], [1.226, 1.589, 4.609], [3.154, 1.708, 4.673], [3.784, 3.199, 3.686], [0.673, 3.189, 3.657], [6.511, 6.353, 1.812], [8.464, 6.351, 1.815], [9.024, 1.604, 0.905], [5.855, 1.565, 0.882], [6.515, 4.755, 4.578], [8.436, 4.738, 4.582], [9.065, 6.337, 3.679], [6.032, 6.249, 3.601], [6.453, 3.196, 1.849], [8.443, 3.182, 1.848], [9.088, 4.745, 0.922], [5.76, 4.805, 1.033], [6.533, 1.649, 4.592], [8.65, 1.601, 4.582], [9.123, 3.19, 3.657], [5.697, 3.329, 3.642], [1.27, 3.197, 7.327], [3.374, 3.195, 7.208], [3.904, 4.777, 6.412], [0.546, 4.91, 6.36], [1.235, 1.585, 10.124], [3.131, 1.474, 10.198], [3.913, 3.166, 9.218], [0.608, 3.166, 9.32], [1.274, 6.355, 7.328], [3.223, 6.352, 7.337], [3.861, 1.586, 6.433], [0.601, 1.456, 6.378], [1.226, 4.771, 10.118], [3.154, 4.89, 10.181], [3.784, 0.017, 9.195], [0.673, 0.007, 9.166], [6.511, 3.171, 7.321], [8.464, 3.169, 7.324], [9.024, 4.786, 6.414], [5.855, 4.747, 6.391], [6.515, 1.573, 10.087], [8.436, 1.556, 10.091], [9.065, 3.155, 9.188], [6.032, 3.067, 9.11], [6.453, 0.014, 7.358], [8.443, 6.364, 7.357], [9.088, 1.563, 6.431], [5.76, 1.623, 6.542], [6.533, 4.831, 10.101], [8.65, 4.783, 10.091], [9.123, 0.008, 9.166], [5.697, 0.147, 9.151], [1.299, 0.01, 12.802], [3.228, 0.039, 12.815], [3.882, 1.594, 11.92], [0.634, 1.594, 11.96], [1.32, 4.773, 15.495], [3.307, 4.771, 15.481], [3.893, 6.363, 14.598], [0.669, 6.363, 14.578], [1.301, 3.174, 12.804], [3.223, 3.143, 12.819], [3.886, 4.77, 11.927], [0.698, 4.771, 11.964], [1.322, 1.594, 15.488], [3.296, 1.593, 15.443], [3.902, 3.183, 14.595], [0.66, 3.185, 14.576], [6.47, 0.009, 12.803], [8.439, 0.036, 12.774], [9.063, 1.597, 11.913], [5.797, 1.628, 11.909], [6.444, 4.774, 15.497], [8.373, 4.773, 15.525], [9.058, 6.362, 14.611], [5.812, 6.363, 14.646], [6.462, 3.173, 12.808], [8.38, 3.142, 12.775], [9.067, 4.765, 11.919], [5.861, 4.738, 11.914], [6.445, 1.59, 15.488], [8.36, 1.589, 15.485], [9.047, 3.182, 14.605], [5.832, 3.183, 14.609], [1.299, 3.192, 18.175], [3.228, 3.221, 18.189], [3.882, 4.776, 17.294], [0.634, 4.776, 17.334], [1.32, 1.591, 20.869], [3.307, 1.589, 20.855], [3.893, 3.181, 19.971], [0.669, 3.181, 19.952], [1.301, 6.356, 18.177], [3.223, 6.325, 18.193], [3.886, 1.588, 17.301], [0.698, 1.589, 17.338], [1.322, 4.776, 20.862], [3.296, 4.775, 20.816], [3.902, 0.001, 19.969], [0.66, 0.003, 19.949], [6.47, 3.191, 18.177], [8.439, 3.218, 18.147], [9.063, 4.779, 17.286], [5.797, 4.81, 17.283], [6.444, 1.592, 20.87], [8.373, 1.591, 20.899], [9.058, 3.18, 19.984], [5.812, 3.181, 20.02], [6.462, 6.355, 18.181], [8.38, 6.324, 18.149], [9.067, 1.583, 17.292], [5.861, 1.556, 17.287], [6.445, 4.772, 20.862], [8.36, 4.771, 20.859], [9.047, 0.0, 19.978], [5.832, 0.001, 19.982]]}, "superlattice_after_relaxing": {"cell_A": [[10.362, 0.0, 0.0], [0.0, 6.364, 0.0], [0.0, 0.0, 21.765]], "symbols": ["In", "N", "Al", "N", "Al", "N", "In", "N", "Al", "N", "Al", "N", "Al", "N", "Al", "N", "Al", "N", "Al", "N", "Al", "N", "Al", "N", "Ga", "N", "Al", "N", "In", "N", "Al", "N", "In", "N", "Al", "N", "Al", "N", "In", "N", "Al", "N", "Al", "N", "Al", "N", "Al", "N", "Al", "N", "Al", "N", "Al", "N", "Al", "N", "Ga", "N", "Al", "N", "In", "N", "Al", "N", "Al", "N", "Al", "N", "Ga", "N", "Al", "N", "Al", "N", "Ga", "N", "Ga", "N", "Al", "N", "Ga", "N", "Al", "N", "Al", "N", "Ga", "N", "Al", "N", "Ga", "N", "Al", "N", "Ga", "N", "Al", "N", "Al", "N", "Ga", "N", "Al", "N", "Al", "N", "Ga", "N", "Ga", "N", "Al", "N", "Ga", "N", "Al", "N", "Al", "N", "Ga", "N", "Al", "N", "Ga", "N", "Al", "N", "Ga", "N"], "positions_A": [[1.265, 0.001, 1.798], [3.379, 0.003, 1.615], [3.93, 1.626, 0.886], [0.554, 1.747, 0.879], [1.25, 4.769, 4.619], [3.146, 4.663, 4.673], [3.905, 6.346, 3.654], [0.629, 6.351, 3.809], [1.281, 3.186, 1.834], [3.237, 3.187, 1.819], [3.929, 4.747, 0.88], [0.553, 4.621, 0.876], [1.243, 1.594, 4.606], [3.173, 1.706, 4.648], [3.799, 3.207, 3.673], [0.683, 3.194, 3.667], [6.528, 6.344, 1.779], [8.477, 6.362, 1.843], [9.023, 1.619, 0.95], [5.852, 1.568, 0.928], [6.523, 4.757, 4.565], [8.446, 4.746, 4.584], [9.081, 6.341, 3.686], [6.026, 6.232, 3.565], [6.466, 3.217, 1.821], [8.446, 3.184, 1.889], [9.026, 4.745, 0.947], [5.843, 4.81, 0.878], [6.533, 1.64, 4.552], [8.655, 1.601, 4.58], [9.131, 3.195, 3.673], [5.708, 3.342, 3.616], [1.278, 3.194, 7.356], [3.383, 3.193, 7.201], [3.916, 4.777, 6.398], [0.562, 4.903, 6.365], [1.249, 1.549, 10.137], [3.14, 1.452, 10.191], [3.924, 3.155, 9.222], [0.619, 3.161, 9.373], [1.29, 6.358, 7.316], [3.239, 6.357, 7.317], [3.876, 1.589, 6.412], [0.615, 1.464, 6.376], [1.242, 4.801, 10.119], [3.156, 4.903, 10.127], [3.808, 0.022, 9.166], [0.677, 0.008, 9.144], [6.522, 3.172, 7.305], [8.48, 3.168, 7.308], [9.037, 4.787, 6.407], [5.865, 4.747, 6.376], [6.518, 1.576, 10.074], [8.452, 1.553, 10.056], [9.073, 3.149, 9.164], [6.043, 3.07, 9.095], [6.465, 0.013, 7.341], [8.452, 6.368, 7.329], [9.098, 1.566, 6.416], [5.776, 1.622, 6.517], [6.535, 4.824, 10.121], [8.653, 4.788, 10.005], [9.129, 0.015, 9.122], [5.718, 0.139, 9.144], [1.292, 0.015, 12.814], [3.21, 0.051, 12.879], [3.851, 1.564, 11.933], [0.622, 1.571, 11.931], [1.304, 4.77, 15.489], [3.296, 4.766, 15.495], [3.884, 6.366, 14.636], [0.648, 6.362, 14.579], [1.289, 3.16, 12.785], [3.207, 3.127, 12.826], [3.811, 4.795, 11.968], [0.733, 4.783, 11.946], [1.303, 1.591, 15.488], [3.279, 1.596, 15.468], [3.888, 3.176, 14.607], [0.644, 3.18, 14.56], [6.448, 0.028, 12.844], [8.422, 0.028, 12.748], [9.062, 1.584, 11.87], [5.793, 1.63, 11.864], [6.432, 4.769, 15.511], [8.361, 4.769, 15.525], [9.041, 6.36, 14.603], [5.803, 6.375, 14.684], [6.439, 3.155, 12.836], [8.368, 3.142, 12.732], [9.122, 4.767, 11.899], [5.771, 4.738, 12.085], [6.439, 1.59, 15.522], [8.353, 1.589, 15.49], [9.03, 3.18, 14.588], [5.822, 3.165, 14.637], [1.292, 3.192, 18.157], [3.221, 3.225, 18.195], [3.874, 4.776, 17.306], [0.624, 4.779, 17.328], [1.311, 1.622, 20.857], [3.309, 1.608, 20.854], [3.888, 3.188, 19.971], [0.658, 3.182, 19.911], [1.291, 6.353, 18.187], [3.214, 6.32, 18.213], [3.877, 1.587, 17.322], [0.689, 1.584, 17.337], [1.31, 4.744, 20.858], [3.3, 4.758, 20.861], [3.89, -0.005, 19.995], [0.662, 0.001, 19.97], [6.465, 3.19, 18.195], [8.432, 3.221, 18.17], [9.054, 4.778, 17.296], [5.791, 4.809, 17.298], [6.444, 1.589, 20.884], [8.36, 1.595, 20.936], [9.054, 3.185, 20.016], [5.809, 3.182, 20.04], [6.456, 6.354, 18.199], [8.378, 6.321, 18.178], [9.06, 1.583, 17.309], [5.855, 1.556, 17.314], [6.448, 4.778, 20.866], [8.36, 4.768, 20.942], [9.044, -0.004, 20.023], [5.825, 0.003, 19.992]]}, "run_times": ["r²SCAN+rVV10 relaxation of a strained layer in VASP, 2 runs (32 atoms): 784 to 1,541 s each on 16 vCPUs (AMD EPYC).", "r²SCAN and HSE06 levels of a strained layer in VASP, 2 runs (32 atoms): 1,301 to 1,352 s each on 16 vCPUs (AMD EPYC, Intel Xeon).", "r²SCAN levels of a strained layer, without and with spin–orbit coupling, in VASP, 2 runs (32 atoms): 595 to 660 s each on 16 vCPUs (AMD EPYC, Intel Xeon).", "r²SCAN relaxation of the superlattice in VASP (128 atoms): 1,800 s on 60 vCPUs (Intel Xeon)."]}